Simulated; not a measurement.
{"formula": "NaLiHSiB3O8", "space_group": "P2_1/c", "property": "the elastic constants, and the bulk, shear and Young's moduli", "method": {"name": "small strains, starting from the crystal as relaxed in vdW-DF3-opt2", "program": "VASP 6.6.1", "run_in": "vdW-DF3-opt2", "as_run": ["VASP strained the relaxed crystal, in vdW-DF3-opt2."], "in_general": "The cell is strained slightly along each independent direction, its atoms are relaxed, and the elastic constants are read from the stresses, in the ground state's own method and magnetic order. The moduli are Hill's means for a dense polycrystal at 0 K. They say how a perfect crystal gives at first, and nothing of when it yields or breaks. Our DFT code, VASP or ABINIT gives the forces and stresses, and our own scripts fit the constants to them. Outside our DFT code they also relax the atoms, and they correct VASP's stress for its cutoff."}, "notes": ["VASP strained the relaxed crystal, in vdW-DF3-opt2."], "structure": {"cell": {"a": 6.734, "b": 13.844, "c": 7.657, "beta": 124.07}, "sites": [["Na", "4e", 0.0313, 0.0084, 0.2431], ["Li", "4e", 0.4565, 0.1971, 0.132], ["H", "4e", 0.3056, 0.6151, 0.0444], ["Si", "4e", 0.0457, 0.7475, 0.7067], ["B", "4e", 0.2303, 0.1507, 0.685], ["B", "4e", 0.3207, 0.6494, 0.5818], ["B", "4e", 0.462, 0.005, 0.7114], ["O", "4e", 0.0228, 0.1523, 0.7066], ["O", "4e", 0.1243, 0.6572, 0.358], ["O", "4e", 0.1867, 0.2233, 0.5249], ["O", "4e", 0.2451, 0.0513, 0.6157], ["O", "4e", 0.2803, 0.7164, 0.7089], ["O", "4e", 0.319, 0.5459, 0.6458], ["O", "4e", 0.4504, 0.1712, 0.8859], ["O", "4e", 0.4655, 0.5914, 0.1586]], "relaxed_in": "vdW-DF3-opt2", "starting_structure": "a measured one from the Crystallography Open Database"}, "values": {"bulk_modulus_in_GPa": 59, "shear_modulus_in_GPa": 37, "Young's_modulus_in_GPa": 91}, "notes_on_the_results": {"notes": ["Elastic constants in GPa (atoms relaxed under strains of about 1%, x along a and y in the plane of a and b): C₁₁ = 124, C₁₂ = 31.0, C₁₃ = 14.6, C₂₂ = 108, C₂₃ = 43.3, C₃₃ = 129, C₄₄ = 35.1, C₅₅ = 41.6, C₆₆ = 30.4, C₁₅ = 5.4, C₂₅ = 3.1, C₃₅ = 17.2, C₄₆ = 13.5.", "A polycrystal, by Hill's mean: bulk modulus 58.9 GPa, shear modulus 36.8 GPa, Young's modulus 91.3 GPa, Poisson's ratio 0.24."]}, "run_times": {"this_calculation": ["The learned potential PET-OMat, finite-difference Hessian to precondition DFT's relaxation, 9 runs (60 atoms): 21 to 47 s each on 4 vCPUs (AMD EPYC), summing to 5.5 min.", "VASP, vdW-DF3-opt2 relaxation in a fixed cell for the elastic constants, 9 runs (60 atoms, 40 k-points): from 17 min to 45 min (both of those: 3 steps) on 32 vCPUs, summing to 4.4 h.", "Together these used 140 vCPU-hours."]}}